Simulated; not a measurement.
{"formula": "YbOs2Si2", "space_group": "I4/mmm", "property": "vacancy", "of": {"defect": "Os vacancy", "charge": 0}, "method": {"name": "r²SCAN supercell, relaxed in a fixed cell", "program": "dft", "known_error": "In 25 pure metals the vacancy's energy was 0.3 eV from the measured one on average and up to 1.1 eV off; no alloy or metallic compound was checked, and of magnetic compounds only two oxides, whose O vacancies were 0.3 and 0.9 eV too high."}, "notes": ["It is in an antiferromagnetic supercell of 60 atoms that repeats every 10.0 Å.", "Without a U, a semilocal functional misjudges the 4f shell of Yb. So a vacancy that changes the number of 4f electrons may be 1 eV or more off, and in an oxide one that adds to them is probably too cheap.", "In the compound the chemical potential of Os is at most its element's, and wherever it is lower, the vacancy costs less by as much.", "The values leave out spin–orbit coupling.", "The remaining notes are on the crystal's structure and ground state.", "r²SCAN binds trivalent Yb too weakly, by about 0.6 eV for each Yb atom beyond its usual error, and divalent YbCl₂ by 0.4, in our tests against measurement. It also puts Yb's filled 4f levels too high, which narrows the gap of a compound of divalent Yb or closes it."], "caution": "The crystal's structure or ground state is in some doubt; see the notes after the results.", "values": {"formation_energy_with_its_atom_put_in_its_element_eV": 1.79, "the_same_with_no_atom_moved_eV": 1.89, "element_as": "hcp Os (space group P6_3/mmc)", "change_of_net_moment_muB": 0.0}, "structure": {"cell": {"a": 4.154, "c": 9.635}, "sites": [["Yb", "2a", 0, 0, 0], ["Os", "4d", 0, 0.5, 0.25], ["Si", "4e", 0, 0, 0.3706]], "relaxed_in": "r²SCAN", "starting_structure": "a calculated one from the Materials Project"}, "ground_state": {"method": "r²SCAN", "program": "dft", "energy_above_hull_meV_per_atom": 0, "magnetic_order": "antiferromagnetic", "kind_of_order_is_decided_in_this_method": false}, "notes_on_the_results": {"notes": ["Relaxing moves the nearest atoms: 4 Si by 0.07 Å inwards.", "A learned potential (PET-OMat) gave DFT its first guess, and found no other low minimum by pushing the atoms around this vacancy.", "The remaining notes are on the crystal's structure and ground state.", "The magnetic order is undecided, since the lowest states are too close to rank with confidence. DFT often gives a metal weak moments that the real one lacks, so this one's may not be real.", "Spin–orbit coupling takes the ground state's density of states at the Fermi level from 1.11 to 1.52 per eV per atom. So large a change may come from a sharp peak, and is then unreliable.", "Spin–orbit coupling takes the ground state's largest spin moment from 0.32 to 0.21 μB."]}, "run_times": {"this_property": ["The learned potential PET-OMat, relaxations of a supercell with a vacancy (59 atoms, 1 defect position): 39 s on 16 vCPUs (AMD EPYC).", "r²SCAN relaxation in a fixed cell, 2 runs (18 k-points, spin-polarised): 2.1 min (60 atoms, 4 steps) and 3.1 min (59 atoms, 5 steps) on 16 vCPUs (Intel Xeon).", "r²SCAN single point, 3 runs (spin-polarised): from 33 s (10 atoms, 864 k-points) to 12 min (59 atoms, 144 k-points) on 16 vCPUs (Intel Xeon), summing to 13 min.", "r²SCAN single point (10 atoms, 108 k-points, spin-polarised): 20 s on 4 vCPUs (Intel Xeon).", "Together these used 5.2 vCPU-hours.", "Its runs, timed or not, include those on the perfect crystal, but not any shared ones behind its element's energy."]}}